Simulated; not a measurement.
{"formula": "Ti3Ta3Pt2", "space_group": "R32", "property": "relaxed structure and formation energy", "method": {"name": "r²SCAN", "program": "our DFT code", "known_error": "On alloys and other crystals with few anions or none in our tests, it missed measured formation enthalpies by 0.05 eV per atom and volumes by 1.5% on average. Its competing phases and elements may have used any of our builds. Put on one zero, their energies agreed within 0.13 meV per atom in nine of ten, but about one magnetic run in fifty ended in another state."}, "notes": ["A learned potential took the relaxation's first steps, and DFT finished it. No distortion of lower symmetry was looked for, except any that an order of spins or orbitals brings, so the crystal may be unstable against one.", "The values with spin–orbit coupling rest on a further run, with no atom moved. All the others leave it out. In our tests on six compounds, our DFT code and VASP differed by 0.01 eV per atom on average in the coupling's effect on the formation energy.", "The hull is built from a list of measured and predicted phases of these elements, in the same method. Most of those were relaxed by a learned potential and then loosely by DFT, which in a few left the potential's cell as it was.", "In our tests the cohesive energies of 22 transition metals missed by 0.4 eV per atom on average, and a compound carries its elements' errors in proportion.", "The states at the Fermi level are averaged over about 0.1 eV.", "The formation energy is relative to ω-Ti (lower in r²SCAN than its usual form), bcc Ta and fcc Pt.", "Our list of phases has no other structure of this formula, so none was compared."], "values": {"formation_energy_eV_per_atom": -0.622, "energy_above_hull_meV_per_atom": 0, "cohesive_energy_eV_per_atom": 6.78, "band_gap_eV": 0.0, "states_at_fermi_level_per_eV_per_atom": 0.5, "unenhanced_sommerfeld_coefficient_mJ_per_K2_per_mol_of_atoms": 1.17, "density_g_per_cm3": 13.59, "volume_Å3_per_atom": 16.44, "magnetic_order": "none", "formation_energy_with_spin_orbit_eV_per_atom": -0.637, "band_gap_with_spin_orbit_eV": 0.0, "states_at_fermi_level_with_spin_orbit_per_eV_per_atom": 0.49, "dimensions_of_bonding": 3, "is_polar": false, "nearest_neighbours_Å": {"Ti–Ta": 2.54, "Ta–Pt": 2.83}, "neighbours": {"Ti": "6 Ta (2 at 2.54, 2 at 3.09 and 2 at 3.14 Å), 4 Pt (2 at 2.83 and 2 at 2.85 Å) and 4 Ti (2 at 3.08 and 2 at 3.13 Å)", "Ta": "6 Ti (2 at 2.54, 2 at 3.09 and 2 at 3.14 Å), 4 Pt (2 at 2.83 and 2 at 2.86 Å) and 4 Ta (2 at 3.11 and 2 at 3.14 Å)", "Pt": "6 Ta (3 at 2.83 and 3 at 2.86 Å) and 6 Ti (3 at 2.83 and 3 at 2.85 Å) [icosahedron]"}, "lowest_mixture_of_other_formulas": [{"formula": "TiTa2Pt", "space_group": "Ama2", "share_of_atoms": 0.5, "formation_energy_eV_per_atom": -0.583, "structure_is_from": "OQMD"}, {"formula": "Ti2TaPt", "space_group": "Ama2", "share_of_atoms": 0.5, "formation_energy_eV_per_atom": -0.645, "structure_is_from": "OQMD"}], "energy_above_that_mixture_meV_per_atom": -8}, "structure": {"cell": {"a": 7.186, "c": 8.823}, "sites": [["Ti", "9d", 0.2473, 0, 0], ["Ta", "9e", 0.7477, 0, 0.5], ["Pt", "6c", 0, 0, 0.2499]], "relaxed_in": "r²SCAN", "before_relaxation": {"source": "a calculated one from the Open Quantum Materials Database", "space_group": "R32", "cell": {"a": 7.2, "c": 8.844}, "sites": [["Ti", "9d", 0.2473, 0, 0], ["Ta", "9e", 0.7479, 0, 0.5], ["Pt", "6c", 0, 0, 0.2487]]}}, "notes_on_the_results": {"notes": ["The relaxed crystal is itself among the listed phases, one from OQMD.", "No lower state came from starting with parallel or opposed spins."]}, "run_times": {"relaxation_and_ground_state": ["The learned potential PET-MAD, first guess at the structure, which DFT may not use (8 atoms): 15 s on 4 vCPUs (AMD EPYC).", "Our DFT code, r²SCAN single point, 8 runs: from 10 s (8 atoms, 256 k-points, light settings) to 59 s (16 atoms, 128 k-points, spin-polarised, light settings) on 4 vCPUs (AMD EPYC), summing to 3.4 min.", "Our DFT code, r²SCAN single point, 3 runs (16 atoms, 128 k-points, spin-polarised, light settings): 22 to 26 s each on 16 vCPUs (AMD EPYC), summing to 73 s.", "Our DFT code, r²SCAN relaxation (8 atoms, 320 k-points, 5 steps): 23 s on 4 vCPUs (AMD EPYC).", "Our DFT code, r²SCAN relaxation (8 atoms, 686 k-points, 3 steps): 15 s on 16 vCPUs (AMD EPYC).", "Our DFT code, r²SCAN single point with band energies (8 atoms, 500 k-points, bands at 182 k-points): 16 s on 16 vCPUs (AMD EPYC).", "Our DFT code, r²SCAN single point with density of states (8 atoms, 128 k-points, 1,024-point k-mesh for the density of states): 21 s on 4 vCPUs (AMD EPYC).", "Our DFT code, r²SCAN+SOC single point with density of states (8 atoms, 128 k-points, 1,024-point k-mesh for the density of states): 28 s on 16 vCPUs (AMD EPYC).", "Together these used 53 vCPU-minutes."]}}